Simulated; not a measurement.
{"formula": "MgAl2TiO6", "space_group": "R3", "property": "point defect", "of": {"defect": "Sc on Mg's site"}, "method": {"name": "HSE06 supercell at one k-point, with the atoms held where r²SCAN left them after a search in PBEsol, and corrected for its size", "program": "VASP 6.6.1, with our DFT code for the band gap and the permittivities, and pydefect 0.10.1 for the correction"}, "notes": ["Charges from +1 to −1 were calculated, in a supercell of 80 atoms whose images lie 9.8 Å apart. There, at one mean-value k-point, away from Γ, VASP relaxed ten defect structures with PBEsol, and then, with r²SCAN, the best at each charge that the defect held. A relaxation stops, often at its first step in the second functional, once it is predicted to gain under 4 meV more in the first or 8 meV in the second, and that gain is counted. One that runs out of steps may have up to 50 meV left. The size correction (after Kumagai and Oba) uses a static permittivity of 13.8 to 15.0 by axis.", "Only the nearest neighbours are listed, so longer bonds may be left out.", "In such a compound of Ti, HSE06's gap may be too wide as well as too narrow, and the levels' depths err with it.", "The remaining notes are on the crystal's structure and ground state.", "In a wide-gap oxide of Ti, V, Nb, Ta, Mo or W, the gap in r²SCAN is typically 0 to 15% below the measured edge of absorption, by our tests."], "caution": "Some of these results are doubtful; see the notes after them.", "structure": {"cell": {"a": 4.918, "c": 13.263}, "sites": [["Mg", "3a", 0, 0, 0], ["Al", "3a", 0, 0, 0.2132], ["Al", "3a", 0, 0, 0.7088], ["Ti", "3a", 0, 0, 0.5036], ["O", "9b", 0.03, 0.3474, 0.7814], ["O", "9b", 0.0552, 0.7004, 0.2782]], "relaxed_in": "r²SCAN", "starting_structure": "a calculated one from the Alexandria database"}, "values": {"host_band_gap_eV": 5.24, "stable_charges": [1, 0], "further_charges_may_be_stable": true, "transition_levels": [{"charges": "+1/0", "above_valence_band_eV": 4.23, "below_conduction_band_eV": 1.01}]}, "ground_state": {"method": "r²SCAN", "program": "our DFT code", "energy_above_hull_meV_per_atom": 46, "magnetic_order": "none"}, "notes_on_the_results": {"notes": ["VASP then ran HSE06 on two of the defect's structures and on the perfect cell, with the atoms held. Those are the states that were stable in r²SCAN or might become so, with any other spin that lay lowest in PBEsol but that neither of the two could hold, and the hybrid hasn't tested any other charge. The valence-band top is the perfect cell's highest level, moved by r²SCAN's step from its k-point to the true top, and the gap of 5.2 eV is HSE06's by our DFT code.", "As the Fermi level rises through the gap, the defect's charge goes from +1 to 0. (+1/0) lies 4.23 eV above the valence-band top and 1.01 eV below the conduction-band bottom. No negative state was found to be stable in the gap (but no starting structure put a second electron into the first one's distortion).", "Counting from the valence-band top, the study from r²SCAN's energies, in the same gap, has (+1/0) at 4.04 eV. That study's energy at a charge of 0 isn't plain r²SCAN's, whose self-interaction tends to spread a carrier. The trapped electron's energy is taken from its orbital, as calculated in the same structure without that carrier.", "At a charge of +1, it has 6 O at 2.02 to 2.20 Å, where Mg had 6 O at 2.00 to 2.16 Å. At a charge of 0, with one unpaired electron and 94% of the atoms' spin on one Ti, it has 6 O at 2.02 to 2.21 Å, where Mg had 6 O at 2.00 to 2.16 Å.", "With self-interaction taken out, the study in r²SCAN traps an electron 1.20 eV from the conduction-band bottom, at a charge of 0. Methods can differ by half an eV or more on such a carrier, even on one structure.", "Where Sc has a partly filled d or f shell, its levels are less sure, since its structures and spins come from semilocal functionals, and a hybrid too can misplace such a shell. At a charge of −1 the extra electrons spread widely from each of the search's usual starting structures that settled in PBEsol, whose conduction band lies too low. So four distorted starting structures were relaxed again at a k-point where that band lies 0.06 eV higher. None gave a settled structure with those electrons localised in the gap. A DX centre isn't ruled out."], "on_the_method": {"known_error": "Twenty donors' levels were 0.13 eV from measured ones on average, but the eight deeper than 0.1 eV were 0.3 off and the worst 1.2."}}, "run_times": {"this_property": ["Our DFT code, r²SCAN single point (10 atoms, 100 k-points): 6 s on 4 vCPUs (Intel Xeon).", "Our DFT code, HSE06 single point with band energies (10 atoms, 4×4×4 k-mesh, bands at 2 k-points): 18 s on 16 vCPUs (Intel Xeon).", "Our DFT code, r²SCAN single point with band energies (10 atoms, 6×6×6 k-mesh, bands at 4 k-points): 11 s on 4 vCPUs (Intel Xeon).", "Our DFT code, r²SCAN DFPT Γ-point phonons, permittivity and Born charges with their ground state (10 atoms, 100 k-points, further k-points of its own for the field's response): 15 s on 16 vCPUs (Intel Xeon).", "pydefect, finite-size charge corrections, 18 runs: 1 to 3 s each on 4 vCPUs, summing to 41 s.", "Its runs, timed or not, include those on the perfect crystal, and the semilocal search for the defect's structures."]}}